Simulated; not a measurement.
{"formula": "Ba4PdP2", "space_group": "I-42d", "property": "Pockels effect", "method": {"name": "r²SCAN perturbation theory for χ⁽²⁾, the Raman tensors and the Born charges, and r²SCAN+rVV10 finite displacements for the vibrations at Γ, in a clamped cell at 0 K and at low optical frequency", "program": "The DFT code, with our own scripts for combining those by Veithen, Gonze and Ghosez's formula", "known_error": "In our tests on three crystals whose gaps in r²SCAN are under 1.5 eV, CdSe's r was 0.9 times the measured one, GaAs's 1.4 times, and CuCl's had the wrong sign."}, "notes": ["r is in Voigt's notation, with x, y and z along a, b and c. Symmetry gives the entries that aren't listed, and all change sign in the inverted crystal.", "Each largest value is over all polarisations of the light and directions of the field. The field's sense, which isn't given, is the one that makes r positive, and its parts' signs follow that.", "A field E changes the refractive index n by −n³rE/2.", "A direction in square brackets is a lattice vector's."], "caution": "The crystal's structure or ground state is in some doubt; see the notes after the results.", "values": {"largest_r_pm_per_V": 1.88, "largest_n3r_pm_per_V": 56.3, "largest_n3r_over_the_permittivity_along_the_field_pm_per_V": 1.85, "of_the_largest_r": {"light_polarised": "along [110]", "field": "along c", "electrons_part_pm_per_V": 1.17, "ions_part_pm_per_V": 0.7, "clamped_permittivity_along_the_field": 30.3, "vibrations_that_give_most": [{"frequency_cm-1": 54, "part_pm_per_V": 1.18, "kinetic_energy": "78% on Pd and 21% on Ba"}, {"frequency_cm-1": 193, "part_pm_per_V": 0.8, "kinetic_energy": "94% on P"}, {"frequency_cm-1": 73, "part_pm_per_V": -0.68, "kinetic_energy": "93% on Ba"}]}, "r_pm_per_V": {"r63": -1.88, "r41": -0.22}, "electrons_parts_pm_per_V": {"r63": -1.17, "r41": -0.81}, "ions_parts_pm_per_V": {"r63": -0.7, "r41": 0.59}, "refractive_indices_for_light_polarised": {"across c": 3.107, "along c": 3.739}}, "structure": {"cell": {"a": 9.713, "c": 9.706}, "sites": [["Ba", "16e", 0.0712, 0.1804, 0.3112], ["Pd", "4a", 0, 0, 0], ["P", "8d", 0.3744, 0.25, 0.125]], "relaxed_in": "r²SCAN+rVV10", "starting_structure": "a calculated one from the Alexandria database"}, "ground_state": {"method": "r²SCAN+rVV10", "program": "dft", "energy_above_hull_meV_per_atom": 0, "magnetic_order": "none"}, "notes_on_the_results": {"notes": ["The electrons' response keeps r²SCAN's own gap, which is about 1.2 eV on its k-mesh, though a mesh can miss the band edges. The cell is clamped, as above its acoustic resonances, so the part that a piezoelectric strain adds is left out.", "The product n³r is largest for about the same light and field as r.", "The ratio of n³r to the clamped permittivity along the field is largest for about the same light and field as r.", "The remaining notes are on the crystal's structure and ground state.", "At its size, the gap in r²SCAN+rVV10 is typically 20 to 40% too narrow, by our tests, and can be under half the real one."]}, "run_times": {"this_property": ["r²SCAN DFPT Raman tensors and χ⁽²⁾ with their ground state (14 atoms, 3×3×3 k-mesh, 7×7×7 k-mesh for the density and further k-points of its own for the field's response): 21 min on 16 vCPUs (AMD EPYC).", "r²SCAN+rVV10 finite-difference Γ-point phonons with their ground state (14 atoms, 5×5×5 k-mesh): 2.4 min on 16 vCPUs (AMD EPYC).", "r²SCAN DFPT permittivity and Born charges with their ground state (14 atoms, 5×5×5 k-mesh, further k-points of its own for the field's response): 73 s on 16 vCPUs (AMD EPYC).", "Together these used 6.7 vCPU-hours."]}}